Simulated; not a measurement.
{"formula": "YCo3O6", "space_group": "C2/m", "property": "point defect", "of": {"defect": "Y on Co's site", "site": ["Co", "4h", 0, 0.1682, 0.5]}, "method": {"name": "HSE06 supercell at one k-point, with the atoms held where r²SCAN left them after a search in PBEsol, and corrected for its size", "program": "VASP 6.6.1, with our DFT code for the band gap and the permittivities, and pydefect 0.10.1 for the correction"}, "notes": ["The remaining notes are on the crystal's structure and ground state.", "The gap in r²SCAN is typically 20 to 30% too narrow, by our tests."], "caution": "Some of these results are doubtful; see the notes after them.", "values": {"host_band_gap_eV": 4.17, "stable_charges": null, "transition_levels": [{"charges": "+1/0", "above_valence_band_eV": null, "below_conduction_band_eV": null}, {"charges": "0/-1", "above_valence_band_eV": 3.06, "below_conduction_band_eV": 1.11}, {"charges": "-1/-2", "above_valence_band_eV": 3.24, "below_conduction_band_eV": 0.93}, {"charges": "-2/-3", "above_valence_band_eV": 3.76, "below_conduction_band_eV": 0.41}]}, "structure": {"cell": {"a": 4.881, "b": 8.448, "c": 5.452, "beta": 107.28}, "sites": [["Y", "2a", 0, 0, 0], ["Co", "2d", 0, 0.5, 0.5], ["Co", "4h", 0, 0.1682, 0.5], ["O", "4i", 0.2277, 0, 0.6907], ["O", "8j", 0.2319, 0.3345, 0.6928]], "relaxed_in": "r²SCAN", "starting_structure": "a guess, made by putting other elements into another crystal's structure, and relaxing or resizing it with learned potentials"}, "ground_state": {"method": "r²SCAN", "program": "our DFT code", "energy_above_hull_meV_per_atom": 5, "magnetic_order": "none"}, "notes_on_the_results": {"notes": ["Charges from +2 to −4 were calculated, in a supercell of 80 atoms whose images lie 9.8 Å apart. There, at one mean-value k-point, away from Γ, VASP relaxed 26 defect structures with PBEsol, and then, with r²SCAN, the best at each charge that the defect held. A relaxation stops, often at its first step in the second functional, once it is predicted to gain under 4 meV more in the first or 8 meV in the second, and that gain is counted. One that runs out of steps may have up to 50 meV left. The size correction (after Kumagai and Oba) uses a static permittivity of 11.2 to 11.6 by axis. Of two sites it is on the one that is lowest at a charge of 0, by 0.05 eV in PBEsol. Its other charges were started only there, and on another site its levels may differ.", "VASP then ran HSE06 on five of the defect's structures and on the perfect cell, with the atoms held. Those are the states that were stable in r²SCAN or might become so, and the hybrid hasn't tested any other charge. The valence-band top is the perfect cell's highest level, moved by r²SCAN's step from its k-point to the true top, and the gap of 4.2 eV is HSE06's by our DFT code.", "The study in r²SCAN has these doubts. At a charge of +1 no opposite charge draws the hole, and the perfect crystal may trap one about as deeply, as it did in about half of our other such cases. So that charge's energy and levels aren't settled. Whether a charge more positive than 0 is stable isn't known, since that turns on an energy that this method can't give. The hybrid ran only on its structures, so a level beside a charge of +1 isn't settled here either.", "As the Fermi level rises through the gap, the defect's charge seems to go from +1 to 0, then −1, then −2, then −3. (+1/0) isn't settled, and came out 0.57 eV above the valence-band top and 3.60 eV below the conduction-band bottom. (0/−1) lies 3.06 eV above the valence-band top and 1.11 eV below the conduction-band bottom. (−1/−2) lies 3.24 eV above the valence-band top and 0.93 eV below the conduction-band bottom. (−2/−3) lies 3.76 eV above the valence-band top and 0.41 eV below the conduction-band bottom.", "Counting from the valence-band top, the study from r²SCAN's energies, in the same gap, has (+1/0) at 0.26 eV; (0/−1) at 3.36 eV; (−1/−2) at 3.58 eV; (−2/−3) at 4.04 eV. That study's energy at a charge of +1 isn't plain r²SCAN's, whose self-interaction tends to spread a carrier. The trapped hole's energy is taken from its orbital, as calculated in the same structure without that carrier. Not all of that study's levels are settled.", "At a charge of 0, it has 6 O at 2.12 to 2.21 Å, where Co had 6 O at 1.91 Å. At a charge of −1, with one unpaired electron and 85% of the atoms' spin on one Co, it has 6 O at 2.11 to 2.24 Å, where Co had 6 O at 1.91 Å. At a charge of +1, with one unpaired electron and 84% of the atoms' spin on one Co, it has 6 O at 2.09 to 2.22 Å, where Co had 6 O at 1.91 Å. At a charge of −2, with two unpaired electrons and 85% of the atoms' spin on two Co, it has 6 O at 2.12 to 2.23 Å, where Co had 6 O at 1.91 Å. At a charge of −3, with one unpaired electron and 87% of the atoms' spin on three Co, it has 6 O at 2.11 to 2.24 Å, where Co had 6 O at 1.91 Å.", "At a charge of −3, HSE06 leaves a force of 0.7 eV/Å, net of any in the perfect cell, on an atom, so that state might gain up to some tenths of an eV by relaxing.", "Each charge's spin was chosen at a k-point that splits degenerate levels, and in PBEsol unless another came close there, so a higher one may be the true one. An electron that might trap itself beside it wasn't sought. This Y has its usual valence at a charge of 0, so at −2 and −3 the last electrons may be trapped on the host's atoms beside it. Only the nearest neighbours are listed, so longer bonds may be left out. The host's Co may turn high-spin beside a defect, which wasn't sought, so lower states may have been missed.", "In r²SCAN another spin lay about as low at a charge of −3. The hybrid wasn't run with that spin, so such a charge may be more stable than it seems here.", "The charge −1 is stable by only 0.09 eV, which is within this method's error, so it may not be stable at all. HSE06 may make the gap of a non-magnetic compound of Co far too wide, as it does pyrite's by over 1 eV, so levels may lie nearer one edge or both than is given."], "on_the_method": {"known_error": "This sort of defect wasn't checked systematically, but donors' levels deeper than 0.1 eV were 0.3 eV from measured ones on average, and anion vacancies' 0.5 eV."}}, "run_times": {"this_property": ["Our DFT code, r²SCAN single point (10 atoms, 100 k-points): 6 s on 4 vCPUs (Intel Xeon).", "Our DFT code, HSE06 single point with band energies (10 atoms, 100 k-points, bands at 9 k-points): 79 s on 16 vCPUs (Intel Xeon).", "Our DFT code, r²SCAN single point with band energies (10 atoms, 180 k-points, bands at 4 k-points): 9 s on 4 vCPUs (Intel Xeon).", "Our DFT code, r²SCAN DFPT Γ-point phonons, permittivity and Born charges with their ground state (10 atoms, 180 k-points, further k-points of its own for the field's response): 33 s on 16 vCPUs (Intel Xeon).", "pydefect, finite-size charge corrections, 34 runs: 2 to 4 s each on 4 vCPUs (AMD EPYC), summing to 89 s.", "Its runs, timed or not, include those on the perfect crystal, and the semilocal search for the defect's structures."]}}